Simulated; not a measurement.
{"reaction": "[Y(C₂HO₄)(H₂O)₆]²⁺ + H₂O ⇌ [Y(C₂O₄)(H₂O)₇]⁺ + H⁺", "what": "Loss of a proton from Y(III) with 1 × oxalate, at a net charge of +2", "ligand": {"name": "oxalate", "as_a_neutral_molecule": "C₂H₂O₄", "SMILES_without_its_movable_protons,_and_with_its_donors_numbered": "[O-:1]C(=[O:2])C([O-:3])=[O:4]"}, "about": "An equilibrium in water at 25 °C and infinite dilution, of the sort that decides what wet etches, cleans and polishes dissolve and keep in solution. A complex here has one central atom, and is given in its lowest form found, with whatever number of bound waters that has. Ions and ligands are crossed to fill series, so many of these species would really precipitate, polymerise or react further, or form too slowly to be seen, and none of that is considered.", "series": ["Loss of a proton from M(III) with 1 × oxalate, at a net charge of +2", "Loss of a proton from Y(III) with 1 × L, at a net charge of +2", "Loss of a proton from Y(III) with n × oxalate, at a net charge of +4 − 2n", "Loss of a proton from Y(III) with 1 × oxalate, at a net charge of q"], "method": {"solvent": "There are two models of the water, both inside a continuum. The fuller one gives each solute 12 explicit outer waters, beyond any that are bound to its centre. The other has no outer waters. The continuum has no hydrogen bonds, and hydrates small or highly charged ions too weakly, so without outer waters a reaction that neutralises charge is often too favourable by many powers of ten.", "structures": "The learned potential OrbMol-v2, with a cheap continuum and corrections from DFT, searched the number of bound waters, the donors, the protons' places, the shape and the conformation. The lowest forms were then relaxed in B3LYP-D4 by PySCF, in C-PCM water with SMD's radii, with def2-SVP on H to F, def2-TZVP on heavier atoms (less the main groups' f functions), and diffuse functions on N, chalcogens and halogens. They were ranked by their free energy in ωB97M-V, the main method, less 8 kJ/mol for each bound water, which is our estimate of its gain from outer waters. The lowest was given outer waters, as were any close second and any likely form with one or two more bound waters, which may last only among outer ones. The lowest of those was then taken, by that method and the potential's vibrations, or by DFT's own where those were in doubt. It's used in every method. The model with no outer waters uses the form from which that cluster was begun, which needn't be its own lowest. Except under its clusters, a species is described below as it is with no outer waters.", "outer_waters": "The learned potential searched about 250 arrangements of the outer waters on that form, and B3LYP-D4 relaxed the whole of the likeliest cluster in which the solute keeps its protons and ligands. Its vibrations are from one-sided differences of DFT's forces, less the potential's estimate of their anharmonic error. A solute X has the chemical potential of X(H₂O)₁₂, less that of (H₂O)₁₂ at a twelfth of the liquid's concentration. One minimum so stands for the liquid's many arrangements. Bound waters may come off as it relaxes, which leaves more than 12 outer ones, and those further ones are subtracted at water's own chemical potential. The solute's conformation isn't searched again among the waters, so it may keep an inner hydrogen bond that they would really open. A free ligand, or an ion with only water's ligands, usually has the mean of two or three independent searches. Any CCSD(T) value with outer waters is ωB97M-V's, plus what CCSD(T) changes in the reaction without them, in which each proton is for this counted as H₃O⁺ less H₂O. There is none if a species has another form among the waters.", "free_energies": "All methods share the terms for nuclear motion: a rigid rotor with B3LYP-D4's unscaled harmonic vibrations, from differences of its forces, with Grimme's free-rotor entropy for modes under about 100 cm⁻¹. Small imaginary wavenumbers, which waters' nearly free turns often give, count as real. The terms include the spin's multiplicity and the symmetry number, which for a complex and its clusters is that of its donors on the nearest ideal polyhedron, halved if it's chiral and its ligand isn't. A linear complex has the whole molecule's, if that is larger. Other forms, conformers and orbital degeneracy aren't counted. Solutes are at 1 mol/L, and water is the pure liquid.", "energies": "Final energies are single points by PySCF, in the def2-TZVPD basis with density fitting, in SMD's continuum of water at 25 °C, with SMD18's radii for Br and I and at least 2 Å for each metal. Elements past Kr have def2's scalar-relativistic core potentials, and there is no other relativity, no spin–orbit coupling and no counterpoise correction. The second continuum is C-PCM, with 1.2 times the van der Waals radii (1.32 Å for H, and at least 2.4 Å for metals) and no surface tensions. The values in a vacuum are on the same structures. There most ions with two or more negative charges don't bind their last electrons, which only the basis holds in.", "water": "With outer waters, a water molecule's chemical potential is the step from (H₂O)₁₂ to (H₂O)₁₃, by the means of about 16 searches of each. Without them, it's that of one molecule in the continuum, at 55.34 mol/L.", "protons": "With outer waters, the proton's chemical potential is calculated, as the step from (H₂O)₁₂ to H⁺(H₂O)₁₂. Without them it isn't calculated: its hydration free energy is −1112.5 kJ/mol, which Tissandier and colleagues derived from measurements (as given by Kelly, Cramer and Truhlar, J. Phys. Chem. B 111, 408).", "properties": "Charges, spins and Wiberg's bond orders are of ωB97M-V's orbitals in SMD, in intrinsic atomic orbitals that are built on the free atoms' Hartree–Fock orbitals. The frontier levels are that calculation's too, where the lowest empty one is often a diffuse state, and the dipole is about the centre of mass.", "tests": "Of 464 species that were searched again with twice the starts, 13 came out over 14 kJ/mol lower with outer waters, which is 2.5 powers of ten in a constant, and 13 as much higher. The largest fall was 25 kJ/mol. Of 925 searches of outer waters on ions that had several, 1 ended over 25 kJ/mol above their middle one, or the lower of two. Such a stray is left out, but wouldn't be noticed in a complex with a ligand, which nearly always has only one. In 189 reactions with no outer waters, ωB97M-V/def2-QZVPPD was 2.9 kJ/mol from the main method on average (4.2% of their free energies' mean size). In 189 reactions with no outer waters, ωB97M-V by Psi4 was 0.9 kJ/mol from the main method on average (1.3% of their free energies' mean size).", "runs": "The runs below include those on rival forms, whose warnings needn't apply to the forms that are used."}, "results": [{"model": "with 12 outer waters", "equation": "[Y(C₂HO₄)(H₂O)₆]²⁺ + H₂O ⇌ [Y(C₂O₄)(H₂O)₇]⁺ + H⁺", "known_error": "Against 183 pKa values of complexes and oxoacids that were measured, or follow from measured constants, ωB97M-V's values with 12 outer waters were 1.6 powers of ten off on average (26% of their mean size), with a mean error of −0.3. The other methods' average misses were: PBE0-D3(BJ) 2.2, r²SCAN-D4 2.6, CCSD(T) 2.1 (on 81). Between like-charged cases that differ only in the ion or the ligand, the 1548 changes were off by 55% of their measured mean size, and 90% of the 1221 of a power of ten or more had the right sign. Within one oxidation state, the 563 changes were off by 80% of their measured mean size, and 85% of the 362 of a power of ten or more had the right sign. The check of ωB97M-V, whose marks were 2 powers of ten, 50% and 85%, was missed. For the 27 with this case's charges, the mean error was −0.4, with a standard deviation of 1.6. Too few have this ion or this ligand to give an error for those.", "scatter": "Independent searches of one solute's outer waters scatter by about 6 kJ/mol, which here is a standard deviation of about 1.4 in the value.", "pKa": {"ωB97M-V": -2.7, "PBE0-D3(BJ)": -0.6, "r²SCAN-D4": -3.5}, "agreement": "The 3 methods agree in sign, and span 2.9, or 107% of ωB97M-V's value. They share the structures and the model of the water, whose errors aren't in that spread."}, {"model": "with no outer waters", "equation": "[Y(C₂HO₄)(H₂O)₆]²⁺ + H₂O ⇌ [Y(C₂O₄)(H₂O)₇]⁺ + H⁺", "known_error": "Against 184 pKa values of complexes and oxoacids that were measured, or follow from measured constants, ωB97M-V's values with no outer waters were 3.7 powers of ten off on average (61% of their mean size), with a mean error of −1.6. The other methods' average misses were: PBE0-D3(BJ) 3.7, r²SCAN-D4 3.6, LC-ωPBE-D3(BJ) 3.8, CCSD(T) 4.3 (on 98). Between like-charged cases that differ only in the ion or the ligand, the 1583 changes were off by 91% of their measured mean size, and 87% of the 1256 of a power of ten or more had the right sign. Within one oxidation state, the 564 changes were off by 118% of their measured mean size, and 85% of the 363 of a power of ten or more had the right sign. The check of ωB97M-V, whose marks were 2 powers of ten, 50% and 85%, was missed. For the 27 with this case's charges, the mean error was −3.1, with a standard deviation of 2.6. Too few have this ion or this ligand to give an error for those.", "pKa": {"ωB97M-V": -0.1, "PBE0-D3(BJ)": 3.5, "r²SCAN-D4": 1.2, "LC-ωPBE-D3(BJ)": 3.8}, "agreement": "The 4 methods differ in sign, and span 3.9. They share the structures and the model of the water, whose errors aren't in that spread.", "in_another_continuum": {"ωB97M-V in C-PCM": -2.7}}], "free_energy's_parts_kJ_per_mol": {"ωB97M-V energy in a vacuum": 728.9, "ωB97M-V SMD solvation": 394.6, "the protons' cited hydration": -1112.5, "B3LYP-D4 nuclear motion, with spin and symmetry": -11.7, "total with no outer waters": -0.6, "ωB97M-V change to the model with outer waters": -15.0, "total with 12 outer waters": -15.6}, "species": [{"species": "[Y(C₂HO₄)(H₂O)₆]²⁺", "spin": "singlet", "coordination_number": 8, "shape": "square antiprismatic", "bonds_to_the_centre": [{"donor": "carboxyl O of C₂HO₄", "B3LYP-D4_lengths_Å": [2.336, 2.467], "ωB97M-V_bond_orders": [0.37, 0.27]}, {"donor": "H₂O", "B3LYP-D4_lengths_Å": [2.383, 2.388, 2.395, 2.407, 2.41, 2.412], "ωB97M-V_bond_orders": [0.33, 0.33, 0.32, 0.31, 0.31, 0.31]}], "ωB97M-V_charges_e": {"Y": 1.5, "C₂HO₄": -0.59, "H₂O, on average": 0.18}, "the_ligands'_movable_protons_are_on": {"carboxyl O": 1}, "most_positive_proton": {"on": "O", "ωB97M-V_charge_e": 0.445, "B3LYP-D4_bond_length_Å": 0.982}, "ωB97M-V_levels_eV": {"highest filled": -10.652, "lowest empty": 0.339}, "ωB97M-V_dipole_D": 19.97, "ωB97M-V_SMD_solvation_energy_kJ_per_mol": -974.2, "B3LYP-D4_zero_point_energy_kJ_per_mol": 478.0, "symmetry_number": 1, "searched": {"relaxations by the learned potential": 220, "constitutions ranked by DFT": 32, "forms that DFT began to relax": 9}, "other_forms": [{"form": "[Y(C₂HO₄)(H₂O)₈]²⁺", "spin": "singlet", "shape": "capped square antiprismatic", "donors": {"carboxyl O of C₂HO₄": 1, "H₂O": 8}, "the_ligands'_movable_protons_are_on": {"carboxyl O": 1}, "free_energy_above_it_with_no_outer_waters_kJ_per_mol": {"ωB97M-V": 25.6, "PBE0-D3(BJ)": 30.1, "r²SCAN-D4": 20.7, "LC-ωPBE-D3(BJ)": 35.2}}, {"form": "[Y(C₂HO₄)(H₂O)₇]²⁺", "spin": "singlet", "shape": "dodecahedral", "donors": {"carboxyl O of C₂HO₄": 1, "H₂O": 7}, "the_ligands'_movable_protons_are_on": {"carboxyl O": 1}, "free_energy_above_it_with_no_outer_waters_kJ_per_mol": {"ωB97M-V": 20.7, "PBE0-D3(BJ)": 20.6, "r²SCAN-D4": 18.1, "LC-ωPBE-D3(BJ)": 24.5}}], "B3LYP-D4_harmonic_wavenumbers_cm⁻¹": "49i 27 41 59 66 72 92 97 109 111 122 125 130 133 138 152 158 166 166 174 180 214 241 253 257 276 277 286 288 300 303 308 321 324 325 466 473 474 477 478 481 493 513 577 666 736 850 882 1212 1336 1453 1560 1566 1570 1570 1575 1580 1708 1761 3601 3751 3753 3753 3754 3755 3757 3828 3829 3829 3833 3834 3836", "B3LYP-D4_atoms_Å": "Y 0.000 0.000 0.000; O 1.192 1.853 -0.776; C 1.996 2.510 -0.052; O 2.671 3.503 -0.335; C 2.119 1.948 1.392; O 1.471 0.965 1.729; O 2.930 2.565 2.205; O 0.909 -0.549 -2.166; O -1.778 0.643 -1.459; O 1.768 -1.549 0.392; O -1.274 1.754 1.045; O -1.045 -2.062 -0.683; O -0.797 -0.980 2.035; H 3.343 3.321 1.732; H 0.414 -1.174 -2.719; H 1.142 0.196 -2.744; H -2.028 1.580 -1.507; H -1.741 0.330 -2.377; H 1.834 -2.342 -0.163; H 1.962 -1.835 1.299; H -0.957 2.067 1.907; H -2.231 1.624 1.149; H -0.763 -2.874 -0.231; H -2.015 -2.089 -0.691; H -0.628 -1.922 2.197; H -0.592 -0.526 2.869", "forms_compared_with_outer_waters": {"about": "Each is from its own search, and as DFT left it. Their free energies are by ωB97M-V and the learned potential's vibrations, and are unsure by about 10 kJ/mol. ", "forms": [{"form": "[Y(C₂HO₄)(H₂O)₆]²⁺", "spin": "singlet", "shape": "square antiprismatic", "donors": {"carboxyl O of C₂HO₄": 2, "H₂O": 6}, "the_ligands'_movable_protons_are_on": {"carboxyl O": 1}, "free_energy_kJ_per_mol": 0}, {"form": "[Y(C₂HO₄)(H₂O)₈]²⁺", "spin": "singlet", "shape": "capped square antiprismatic", "donors": {"carboxyl O of C₂HO₄": 1, "H₂O": 8}, "the_ligands'_movable_protons_are_on": {"carboxyl O": 1}, "free_energy_kJ_per_mol": 14}]}, "its_clusters_with_outer_waters": [{"hydrogen_bonds_given_to_the_outer_waters": 12, "hydrogen_bonds_taken_from_them": 5, "ωB97M-V_charge_on_them_e": 0.61, "B3LYP-D4_bonds_to_the_centre_Å": {"carboxyl O of C₂HO₄": [2.395, 2.52], "H₂O": [2.349, 2.394, 2.397, 2.399, 2.419, 2.441]}, "ωB97M-V_chemical_potential_less_that_with_no_outer_waters_kJ_per_mol": -13.8}], "the_first_cluster's_B3LYP-D4_atoms_Å": "Y 0.000 0.000 0.000; O 1.228 1.744 -1.091; C 2.033 2.519 -0.495; O 2.682 3.465 -0.946; C 2.201 2.182 1.009; O 1.583 1.252 1.508; O 3.029 2.922 1.696; O 0.941 -0.903 -2.011; O -1.780 0.176 -1.629; O 1.755 -1.430 0.624; O -1.243 1.965 0.569; O -1.274 -2.031 0.078; O -0.690 -0.323 2.320; H 3.417 3.603 1.105; H 0.812 -1.831 -2.320; H 0.944 -0.326 -2.802; H -1.728 0.889 -2.325; H -1.908 -0.669 -2.112; H 1.798 -2.370 0.329; H 2.191 -1.365 1.503; H -1.103 2.252 1.503; H -2.213 1.799 0.484; H -0.953 -2.792 0.626; H -1.578 -2.381 -0.794; H -1.650 -0.539 2.326; H -0.257 -1.057 2.831; O -3.283 -1.074 1.748; H -2.768 -1.582 1.081; H -3.831 -1.720 2.218; O -3.815 1.096 0.071; H -3.314 0.703 -0.675; H -3.823 0.372 0.733; O -1.957 -2.492 -2.501; H -1.132 -2.981 -2.728; H -2.698 -3.043 -2.793; O 2.782 -0.845 3.108; H 3.731 -0.844 3.309; H 2.542 0.083 2.932; O -0.740 2.288 3.263; H -0.678 1.311 3.154; H -1.533 2.433 3.800; O -1.601 2.071 -3.519; H -0.679 1.868 -3.805; H -2.160 1.873 -4.286; O 1.000 1.296 -3.750; H 1.225 1.657 -2.859; H 1.712 1.571 -4.346; O 0.520 -2.321 3.667; H 1.420 -1.931 3.647; H 0.268 -2.423 4.616; O -0.327 -3.982 1.706; H -0.007 -3.468 2.492; H -0.900 -4.685 2.045; O 0.562 -3.533 -2.647; H 0.946 -3.866 -1.798; H 1.073 -3.942 -3.361; O 1.597 -4.050 -0.180; H 0.926 -4.235 0.523; H 2.326 -4.671 -0.034; O -0.209 -2.619 6.294; H -0.591 -3.493 6.477; H -0.895 -1.991 6.571"}, {"species": "[Y(C₂O₄)(H₂O)₇]⁺", "spin": "singlet", "coordination_number": 9, "shape": "tricapped trigonal prismatic", "bonds_to_the_centre": [{"donor": "carboxyl O of C₂O₄", "B3LYP-D4_lengths_Å": [2.332, 2.364], "ωB97M-V_bond_orders": [0.38, 0.35]}, {"donor": "H₂O", "B3LYP-D4_lengths_Å": [2.434, 2.45, 2.453, 2.455, 2.478, 2.49, 2.521], "ωB97M-V_bond_orders": [0.3, 0.29, 0.29, 0.29, 0.27, 0.26, 0.25]}], "ωB97M-V_charges_e": {"Y": 1.41, "C₂O₄": -1.51, "H₂O, on average": 0.16}, "most_positive_proton": {"on": "O", "ωB97M-V_charge_e": 0.43, "B3LYP-D4_bond_length_Å": 0.969}, "ωB97M-V_levels_eV": {"highest filled": -9.694, "lowest empty": 0.408}, "ωB97M-V_dipole_D": 32.29, "ωB97M-V_SMD_solvation_energy_kJ_per_mol": -610.4, "B3LYP-D4_zero_point_energy_kJ_per_mol": 515.2, "symmetry_number": 0.5, "searched": {"relaxations by the learned potential": 220, "constitutions ranked by DFT": 32, "forms that DFT began to relax": 9}, "other_forms": [{"form": "[Y(C₂O₄)(H₂O)₆]⁺", "spin": "singlet", "shape": "square antiprismatic", "donors": {"carboxyl O of C₂O₄": 2, "H₂O": 6}, "free_energy_above_it_with_no_outer_waters_kJ_per_mol": {"ωB97M-V": -16.1, "PBE0-D3(BJ)": -22.8, "r²SCAN-D4": -15.2, "LC-ωPBE-D3(BJ)": -23.4}}, {"form": "[Y(C₂O₄)(H₂O)₅]⁺", "spin": "singlet", "shape": "capped trigonal prismatic", "donors": {"carboxyl O of C₂O₄": 2, "H₂O": 5}, "free_energy_above_it_with_no_outer_waters_kJ_per_mol": {"ωB97M-V": -11.6, "PBE0-D3(BJ)": -24.0, "r²SCAN-D4": -8.7, "LC-ωPBE-D3(BJ)": -25.3}}], "B3LYP-D4_harmonic_wavenumbers_cm⁻¹": "50i 43 49 53 64 89 99 106 114 118 130 136 140 144 155 162 165 173 182 191 194 207 209 218 226 240 241 250 259 264 269 277 304 317 342 349 358 376 380 426 460 474 489 494 496 522 541 581 595 601 774 866 901 1334 1444 1558 1560 1561 1570 1574 1580 1589 1657 1663 3753 3755 3756 3758 3762 3764 3765 3829 3832 3837 3841 3842 3845 3846", "B3LYP-D4_atoms_Å": "Y 0.000 0.000 0.000; O 1.617 -1.711 -0.211; C 1.415 -2.717 -0.965; O 2.177 -3.683 -1.117; C 0.060 -2.673 -1.756; O -0.654 -1.641 -1.523; O -0.227 -3.597 -2.528; O 1.860 0.323 1.536; O -0.389 -1.726 1.699; O -1.023 1.227 1.858; O 0.612 2.445 0.064; O -2.424 -0.514 0.244; O -1.224 1.325 -1.700; O 1.494 0.478 -1.889; H 2.637 -0.209 1.299; H 2.196 1.192 1.803; H -1.089 -1.588 2.355; H 0.390 -2.011 2.200; H -0.508 1.995 2.148; H -1.272 0.749 2.664; H 0.232 2.898 -0.706; H 1.560 2.648 0.036; H -3.023 0.245 0.326; H -2.728 -1.003 -0.538; H -2.112 1.603 -1.425; H -1.364 0.817 -2.515; H 1.765 1.393 -2.061; H 2.313 -0.041 -1.869", "forms_compared_with_outer_waters": {"about": "Each is from its own search, and as DFT left it. Their free energies are by ωB97M-V and the learned potential's vibrations, and are unsure by about 10 kJ/mol. ", "forms": [{"form": "[Y(C₂O₄)(H₂O)₇]⁺", "spin": "singlet", "shape": "capped square antiprismatic", "donors": {"carboxyl O of C₂O₄": 2, "H₂O": 7}, "free_energy_kJ_per_mol": 0}, {"form": "[Y(C₂O₄)(H₂O)₆]⁺", "spin": "singlet", "shape": "dodecahedral", "donors": {"carboxyl O of C₂O₄": 2, "H₂O": 6}, "free_energy_kJ_per_mol": 4}]}, "its_clusters_with_outer_waters": [{"hydrogen_bonds_given_to_the_outer_waters": 13, "hydrogen_bonds_taken_from_them": 7, "ωB97M-V_charge_on_them_e": 0.39, "B3LYP-D4_bonds_to_the_centre_Å": {"carboxyl O of C₂O₄": [2.387, 2.417], "H₂O": [2.387, 2.421, 2.423, 2.463, 2.517, 2.542, 2.584]}, "ωB97M-V_chemical_potential_less_that_with_no_outer_waters_kJ_per_mol": -26.8}], "the_first_cluster's_B3LYP-D4_atoms_Å": "Y 0.000 0.000 0.000; O 1.374 -1.985 -0.105; C 1.135 -2.894 -0.959; O 1.942 -3.755 -1.349; C -0.298 -2.839 -1.559; O -0.899 -1.734 -1.372; O -0.761 -3.830 -2.150; O 1.875 0.241 1.456; O -0.610 -1.544 1.765; O -0.841 1.473 1.860; O 0.760 2.463 -0.183; O -2.443 -0.030 0.311; O -1.146 1.217 -1.916; O 1.638 0.132 -1.777; H 2.783 -0.052 1.183; H 1.976 1.110 1.898; H -1.149 -1.160 2.493; H 0.150 -2.004 2.181; H -0.154 1.957 2.358; H -1.384 0.977 2.513; H -0.053 3.002 -0.260; H 1.300 2.677 -0.978; H -2.924 0.775 0.074; H -3.035 -0.782 0.065; H -1.625 1.942 -1.462; H -1.843 0.635 -2.309; H 1.941 1.003 -2.118; H 2.421 -0.460 -1.788; O -0.062 2.558 -4.097; H -0.593 3.358 -4.230; H -0.501 2.078 -3.354; O -3.473 -4.041 -1.792; H -2.510 -3.945 -2.003; H -3.927 -3.931 -2.641; O -4.218 -2.033 -0.125; H -5.033 -1.679 -0.513; H -3.944 -2.779 -0.725; O 3.846 -1.632 -1.752; H 3.420 -2.511 -1.666; H 4.492 -1.714 -2.470; O -1.950 3.141 -0.056; H -1.778 2.665 0.787; H -2.477 3.922 0.164; O -4.343 -1.825 2.660; H -4.318 -1.955 1.683; H -5.248 -1.538 2.852; O 2.127 2.713 -2.538; H 1.430 2.813 -3.235; H 2.927 3.158 -2.853; O -2.297 -0.236 3.493; H -2.211 -0.328 4.453; H -3.102 -0.756 3.233; O -2.811 -0.696 -2.965; H -3.675 -0.738 -2.527; H -2.222 -1.262 -2.409; O 4.365 -0.529 0.716; H 4.703 -1.218 1.307; H 4.265 -0.970 -0.161; O 1.569 2.818 2.391; H 1.442 3.000 1.432; H 2.118 3.531 2.748; O 1.790 -2.855 2.465; H 1.913 -2.573 1.531; H 2.355 -2.259 2.978"}], "run_times": ["a search by a learned potential (OrbMol-v2, with a cheap continuum), with single points and forces by B3LYP-D4 in C-PCM water in PySCF, 2 runs (31 to 32 atoms): 953 to 981 s each on 16 vCPUs (AMD EPYC).", "relaxation of the likeliest forms by B3LYP-D4 in C-PCM water, in PySCF, 2 runs (31 to 32 atoms): 1,284 to 1,922 s each on 16 vCPUs (AMD EPYC).", "a search by a learned potential (OrbMol-v2, with a cheap continuum), with single points by B3LYP-D4 in C-PCM water in PySCF (3 atoms): 18 s on 8 vCPUs (AMD EPYC).", "relaxation of the likeliest forms by B3LYP-D4 in C-PCM water, in PySCF (3 atoms): 17 s on 4 vCPUs (AMD EPYC).", "vibrations by B3LYP-D4 in C-PCM water, in PySCF (3 atoms): 5 s on 4 vCPUs (AMD EPYC).", "def2-TZVPD single points in PySCF, in four functionals in SMD water, and in ωB97M-V also in C-PCM and a vacuum, 3 runs (3 to 23 atoms): 11 to 808 s each on 4 vCPUs (AMD EPYC).", "def2-TZVPD single points in PySCF, in four functionals in SMD water, and in ωB97M-V also in C-PCM and a vacuum, 6 runs (25 to 32 atoms): 523 to 1,249 s each on 8 vCPUs (AMD EPYC, Intel Xeon).", "vibrations by B3LYP-D4 in C-PCM water, in PySCF, 5 runs (22 to 29 atoms): 706 to 1,836 s each on 16 vCPUs (AMD EPYC, Intel Xeon).", "vibrations by B3LYP-D4 in C-PCM water, in PySCF (32 atoms): 1,039 s on 32 vCPUs (Intel Xeon).", "a search of outer waters by a learned potential (OrbMol-v2, with a cheap continuum), 4 runs (61 to 68 atoms): 898 to 2,068 s each on 32 vCPUs (AMD EPYC, Intel Xeon).", "relaxation with outer waters by B3LYP-D4 in C-PCM water, in PySCF, 4 runs (61 to 68 atoms): 778 to 2,010 s each on 32 vCPUs (AMD EPYC).", "def2-TZVPD single points in PySCF, in three functionals in SMD water, 4 runs (61 to 68 atoms): 973 to 2,370 s each on 32 vCPUs (AMD EPYC, Intel Xeon).", "vibrations with outer waters by B3LYP-D4 in C-PCM water, in PySCF, 7 runs (62 to 64 atoms): 2,996 to 6,128 s each on 32 vCPUs (AMD EPYC, Intel Xeon)."]}